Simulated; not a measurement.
{"formula": "CsCrCl3", "space_group": "C2/c", "property": "core-level binding energy in X-ray photoemission", "of": {"line": "Cs 3d5/2"}, "method": {"name": "HSE06 without the valence electrons' spin–orbit coupling, with a core electron taken out of one atom in a supercell of 50 atoms, and the valence electrons relaxed (ΔSCF)", "program": "dft", "known_error": "In our tests without moments, this calculation in HSE06 put 15 measured lines of elements past Ti too low by 0.4 to 2.8 eV, and in our runs it put the 3d lines of Ba and Cs about 5 eV below estimates that add r²SCAN's shift to the metal's measured line, so only differences between one element's crystals should be set against measurements."}, "notes": ["The spins were started in the crystal's antiferromagnetic order, but without its U.", "Counted from the valence band's top, an energy tells as much of that top as of the atom's charge, and a spectrum that is counted from the Fermi level would lie higher.", "The energies are the calculation's own, with no measured line to set their scale. In the supercell, the DFT code's search for a lower state of the electrons was off. Satellites, vibrations and surfaces are left out.", "The remaining notes are on the crystal's structure and ground state.", "In our tests on five chlorides and bromides, the gap in r²SCAN with a U was up to 1.5 eV too narrow.", "r²SCAN+U+rVV10 can choose the wrong magnetic order, or give one to a crystal that really has none.", "With a U, an order of the d orbitals can distort a crystal far more than it really does."], "structure": {"cell": {"a": 7.249, "b": 12.277, "c": 6.157, "beta": 92.75}, "sites": [["Cs", "4e", 0, 0.3367, 0.25], ["Cr", "4a", 0, 0, 0], ["Cl", "4e", 0, 0.8464, 0.25], ["Cl", "8f", 0.2431, 0.0842, 0.2181]], "relaxed_in": "r²SCAN+U+rVV10 (U = 1 eV on Cr)", "starting_structure": "a calculated one from the Materials Project"}, "values": {"binding_energy_from_the_valence_band_top_eV": 719.9, "counted_from": "the valence band's top"}, "ground_state": {"method": "r²SCAN+U+rVV10", "program": "dft", "energy_above_hull_meV_per_atom": 0, "magnetic_order": "antiferromagnetic"}, "notes_on_the_results": {"notes": ["The same calculation in plain r²SCAN gives 724.20 eV. Part of that difference is the core's own, and alike in all of the element's crystals.", "The hole leaves the supercell charged. The DFT code adds 0.57 eV for its periodic images, with the electrons' permittivity of 3.1 to 3.4 that it gives in PBEsol+U.", "The remaining notes are on the crystal's structure and ground state.", "The crystal's relaxation began in space group P6_3/mmc with 10 atoms in the primitive cell, and didn't keep that symmetry."]}, "run_times": {"this_property": ["HSE06 single point (10 atoms, 45 k-points, spin-polarised): 4.3 min on 16 vCPUs (AMD EPYC).", "PBEsol+U DFPT permittivity and Born charges with their ground state (10 atoms, 80 k-points, further k-points of its own for the field's response, spin-polarised): 36 s on 16 vCPUs (AMD EPYC).", "pydefect, image-charge correction: 1 s on 4 vCPUs (Intel Xeon).", "HSE06 ΔSCF core-level binding energy from a ground state and a core-hole run (50 atoms, 9 k-points, spin-polarised): 66 min on 32 vCPUs (Intel Xeon).", "r²SCAN+U+rVV10 single point (10 atoms, 45 k-points, spin-polarised): 9 s on 16 vCPUs (Intel Xeon).", "r²SCAN single point (10 atoms, 45 k-points, spin-polarised): 38 s on 4 vCPUs (Intel Xeon).", "r²SCAN ΔSCF core-level binding energy from a ground state and a core-hole run (50 atoms, 9 k-points, spin-polarised): 8.4 min on 16 vCPUs (Intel Xeon).", "Together these used 39 vCPU-hours."]}}